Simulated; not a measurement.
{"formula": "SrSnS2", "space_group": "P2_1/c", "property": "effective masses", "method": {"name": "r²SCAN+rVV10 without spin–orbit coupling or phonons, as the bare bands' conductivity masses, averaged over each edge's carriers at 300 K", "program": "The DFT code and BoltzTraP2 26.3.1", "known_error": "In our tests against HSE06 with spin–orbit coupling, r²SCAN's mean masses were 8% off for the electrons of 12 semiconductors and 13% off for the holes of nine, which were mostly too light."}, "notes": ["A carrier's mass is the harmonic mean over directions.", "The distance to the next band is the least at one k-point, among the states within 0.1 eV of the edge.", "Spin–orbit coupling on its heavy atoms can change the masses markedly.", "Coordinates of k are in the reciprocal axes of the conventional cell.", "The remaining notes are on the crystal's structure and ground state.", "The gap in r²SCAN+rVV10 is typically 20 to 30% too narrow, by our tests."], "values": {"electron_mass_mₑ": 0.38, "electron_masses_by_direction_mₑ": {"along b": 0.15, "along a": 1.1, "normal to the ab plane": 1.9}, "electron_density_of_states_mass_mₑ": 0.8, "effective_density_of_conduction_states_at_300_K_per_cm3": 1.8e+19, "conduction_bottom_at": "zone-boundary point k = (0.5, 0, 0)", "distance_to_the_next_conduction_band_eV": 0.28, "hole_mass_mₑ": 0.34, "hole_masses_by_direction_mₑ": {"along b": 0.31, "at 18° from [10−1]": 0.34, "at 18° from [101]": 0.38}, "hole_density_of_states_mass_mₑ": 0.51, "effective_density_of_valence_states_at_300_K_per_cm3": 9.1e+18, "valence_top_at": "near k = (0.49, 0, −0.35)", "distance_to_the_next_valence_band_eV": 0.16}, "structure": {"cell": {"a": 5.94, "b": 11.751, "c": 5.986, "beta": 95.4}, "sites": [["Sr", "4e", 0.0451, 0.1226, 0.2617], ["Sn", "4e", 0.4688, 0.6265, 0.7041], ["S", "4e", 0.097, 0.1236, 0.7663], ["S", "4e", 0.4479, 0.6543, 0.1357]], "relaxed_in": "r²SCAN+rVV10", "starting_structure": "a calculated one from the Open Quantum Materials Database"}, "ground_state": {"method": "r²SCAN+rVV10", "program": "dft", "energy_above_hull_meV_per_atom": 0, "magnetic_order": "none"}, "run_times": {"this_property": ["r²SCAN+rVV10 single point with band energies, 6 runs (16 atoms, 24 k-points): from 11 s (bands at 52 k-points) to 33 s (bands at 250 k-points) on 16 vCPUs (AMD EPYC), summing to 2.2 min.", "r²SCAN+rVV10 single point with band energies (16 atoms, 24 k-points, bands at 1 k-point): 14 s on 4 vCPUs (AMD EPYC).", "BoltzTraP2, band interpolation and Boltzmann transport (16 atoms, 5 bands, 797 irreducible k-points): 18 s on 4 vCPUs (AMD EPYC).", "Together these used 38 vCPU-minutes."]}}